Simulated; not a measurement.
{"formula": "Y6SnP2Se3", "space_group": "C2/m", "property": "plasma frequency and Fermi velocity", "method": {"name": "r²SCAN", "program": "The DFT code and BoltzTraP2 26.3.1", "known_error": "In our tests on 28 metals, its plasma frequencies missed the measured ones by 13% in the median and were mostly too high, most of all in the magnets Fe and FeSn, at 1.7 and 2.6 times the measured."}, "notes": ["BoltzTraP2 interpolated the bands from 557 irreducible k-points. The sums over the Fermi surface are at 300 K, without spin–orbit coupling. The plasma frequency is Drude's, unscreened. All electrons are taken to have one mean free path λ, which isn't calculated. Correlations that make electrons heavier are left out."], "values": {"plasma_frequency_eV": 3.64, "rms_fermi_velocity_1e5_m_per_s": 6.24, "resistivity_times_mean_free_path_1e-16_ohm_m2": 24.6, "lowest_plasma_frequency_eV": 3.13, "highest_plasma_frequency_eV": 3.87, "resistivity_times_mean_free_path_along_best_axis_1e-16_ohm_m2": 20.7, "resistivity_times_mean_free_path_along_worst_axis_1e-16_ohm_m2": 30.9}, "structure": {"cell": {"a": 17.981, "b": 4.101, "c": 8.288, "beta": 103.48}, "sites": [["Y", "4i", 0.1691, 0, 0.1016], ["Y", "4i", 0.1724, 0, 0.5726], ["Y", "4i", 0.4942, 0, 0.7419], ["Sn", "2a", 0, 0, 0], ["P", "4i", 0.3316, 0, 0.6631], ["Se", "2c", 0, 0, 0.5], ["Se", "4i", 0.334, 0, 0.1682]], "relaxed_in": "r²SCAN", "starting_structure": "a calculated one from the Alexandria database"}, "ground_state": {"method": "r²SCAN", "program": "dft", "energy_above_hull_meV_per_atom": 30, "magnetic_order": "none"}, "notes_on_the_results": {"notes": ["The plasma frequency is 3.87 eV along b, 3.86 at 11° from the normal to the bc plane and 3.13 at 11° from c, with a root mean square of 3.64. On their own k-mesh, these sums have 0.32 states per eV and atom at the Fermi level.", "The resistivity times λ is 20.7 × 10⁻¹⁶ Ω m² along b, 24.2 at 17° from the normal to the bc plane and 30.9 at 17° from c, with a harmonic mean of 24.6."]}, "run_times": {"this_property": ["r²SCAN single point with band energies, 5 runs (12 atoms, 160 k-points): from 13 s (bands at 85 k-points) to 28 s (bands at 557 k-points) on 16 vCPUs (AMD EPYC), summing to 1.7 min.", "BoltzTraP2, band interpolation and Boltzmann transport, 3 runs (12 atoms): from 3 s (4 bands, 85 irreducible k-points) to 4 s (4 bands, 557 irreducible k-points) on 4 vCPUs (AMD EPYC), summing to 10 s.", "Together these used 28 vCPU-minutes."]}}